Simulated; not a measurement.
{"formula": "Sc2ZrNiCu2Ga3", "space_group": "Amm2", "property": "optical response and colour of a metal", "method": {"name": "r²SCAN", "program": "dft", "known_error": "In our tests on 21 metals, its reflectance near 633 nm missed the measured one by 4 percentage points in the median, but by 19 to 28 in copper, TiN and AuAl₂, and in an earlier test by 38 in VN."}, "notes": ["The spectrum is that of independent particles, without local fields or spin–orbit coupling. The free electrons' damping isn't calculated, but taken as 0.1 eV. The transitions between bands are smeared by 0.1 eV, and their lifetimes, which would smooth peaks and dips, are left out.", "A reflectance is a flat surface's at normal incidence, and the colour is that of its mirror reflection in daylight. They and ε are means over polarisations. The film is free-standing and has that mean ε, and the sunlight is AM1.5G. The sphere is far smaller than the wavelength, and a value for a range is a mean over photon energy. The dip is the lowest clear local minimum from 390 to 750 nm, and its place is only rough.", "r²SCAN puts the filled d bands of Cu too high, so any transitions from them begin too low, in a true metal by some tenths of an eV.", "The lowest plasmon is taken as the first energy at which ε₁ rises through zero with an ε₂ under 2, or under 5 if that zero is sharp. The strongest peak of energy loss can lie far higher. Over 8 eV ε₁ often grazes zero, so the plasmon can be many eV wide, and another zero could have counted. Its energy hasn't been tested against measurement."], "values": {"unscreened_plasma_energy_of_free_electrons_eV": 3.3, "least_unscreened_plasma_energy_over_polarisations_eV": 1.84, "polarisation_of_plasmon_and_onset": "along a", "lowest_plasmon_eV": 14.75, "interband_onset_eV": null, "reflectance_percent": {"450 nm": 47, "550 nm": 55, "633 nm": 54, "650 nm": 54}, "permittivity_at_633_nm": {"ε1": 4.5, "ε2": 23}, "dip_in_reflectance": {"wavelength_nm": 400, "reflectance_percent": 46}, "interband_ε2": {"0.5 eV": 37, "0.75 eV": 31, "1 eV": 22, "1.25 eV": 25, "1.5 eV": 29, "2 eV": 24, "3 eV": 14, "5 eV": 8.8}, "colour_CIELAB": {"L*": 79, "a*": -2, "b*": 7, "C*": 7}, "sunlight_absorbed_by_an_opaque_piece_percent": 45, "daylight_through_a_10_nm_film_percent": 21, "width_of_hyperbolic_range_eV": 0.0, "absorption_of_a_small_sphere_in_water_um2_per_um3": {"400 to 700 nm": 14, "700 to 1350 nm": 4.5}, "mean_interband_ε2_from_800_to_2500_nm": 28}, "structure": {"cell": {"a": 3.534, "b": 11.886, "c": 6.814}, "sites": [["Sc", "4d", 0, 0.2009, 0], ["Zr", "2a", 0, 0, 0.3962], ["Ni", "2a", 0, 0, 0.7995], ["Cu", "4e", 0.5, 0.1674, 0.3], ["Ga", "2b", 0.5, 0, 0.0552], ["Ga", "4e", 0.5, 0.1277, 0.6724]], "relaxed_in": "r²SCAN", "starting_structure": "a calculated one from the Open Quantum Materials Database"}, "ground_state": {"method": "r²SCAN", "program": "dft", "energy_above_hull_meV_per_atom": 32, "magnetic_order": "none"}, "notes_on_the_results": {"notes": ["The free electrons' plasma energy is 3.30 eV (5.0 along a, 2.2 along b and 1.8 along c). The plasmon is given for light polarised along a, where the crystal conducts best. That polarisation's ε₁ first rises through zero at 0.94 eV, but with an ε₂ of 18 that is too damped to count as a plasmon. The lowest zero that is sharp, or has little loss, is the plasmon at 14.75 eV.", "Up to 8 eV, the mean ε₂ of the transitions between bands has a local peak of 29 at 1.5 eV. For light polarised along a, the ε₂ of the transitions between bands is already over 1 at 0.3 eV, the lowest energy that is looked at, so no onset is given. A clear window, in which it stays under 1 just above the plasmon, is looked for only where the plasmon lies under 5 eV.", "The absorption of a small sphere of it in water has no strong, clear peak between 0.5 and 5 eV, but rises to 61 μm² per μm³ by 5 eV. The sphere's plasmon needs ε₁ near −3.5 and a small ε₂.", "From 0.3 eV, the lowest energy that is looked at, to 0.94 eV, ε₁ is negative for one polarisation and positive for another, and that is the widest of several such stretches. But to count as hyperbolic it has to be larger in size than ε₂ in both, and no such range is 0.05 eV wide. Within that stretch it comes nearest at 0.64 eV, where ε is −34 + 28i along a, 6.9 + 53i along b and 21 + 36i along c."]}, "run_times": {"this_property": ["r²SCAN single point with independent-particle optics (9 atoms, 420 k-points, 210-point k-mesh for the optics, 130 bands, k·p interpolation between the k-points): 74 s on 4 vCPUs (AMD EPYC)."]}}